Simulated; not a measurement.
{"formula": "Zn4O(PO4)2", "space_group": "P2_1", "property": "relaxed structure and formation energy", "method": {"name": "r²SCAN", "program": "dft", "known_error": "On oxides and halides in our tests, it missed measured formation enthalpies by 0.07 eV per atom and volumes by 1% on average. Its competing phases and elements may have used any of our builds. Put on one zero, their energies agreed within 0.13 meV per atom in nine of ten, but about one magnetic run in fifty ended in another state."}, "notes": ["A learned potential took the relaxation's first steps, and DFT finished it. No distortion of lower symmetry was looked for, except any that an order of spins or orbitals brings, so the crystal may be unstable against one.", "The hull is built from a list of measured and predicted phases of these elements, in the same method. Most of those were relaxed by a learned potential and then loosely by DFT, which in a few left the potential's cell as it was.", "A label such as Zn1 counts that element's sites, in the structure's order.", "The formation energy is relative to hcp Zn, black P (measured enthalpies usually start from red P or else from white P, which lies higher) and O₂ molecules.", "Our list of phases has no other structure of this formula, so none was compared.", "The gap in r²SCAN is typically 20 to 30% too narrow, by our tests."], "structure": {"cell": {"a": 9.646, "b": 8.049, "c": 9.694, "beta": 118.07}, "sites": [["Zn", "2a", 0.0661, 0, 0.2249], ["Zn", "2a", 0.0887, 0.5811, 0.2963], ["Zn", "2a", 0.2108, 0.3186, 0.1006], ["Zn", "2a", 0.2444, 0.6352, 0.7608], ["Zn", "2a", 0.2571, 0.0177, 0.7545], ["Zn", "2a", 0.3009, 0.2907, 0.4139], ["Zn", "2a", 0.4206, 0.628, 0.2607], ["Zn", "2a", 0.4312, 0.0191, 0.2583], ["P", "2a", 0.0376, 0.3383, 0.537], ["P", "2a", 0.1343, 0.8303, 0.9798], ["P", "2a", 0.3621, 0.8283, 0.5047], ["P", "2a", 0.4505, 0.321, 0.9474], ["O", "2a", 0.0125, 0.8388, 0.0427], ["O", "2a", 0.0512, 0.4818, 0.649], ["O", "2a", 0.0738, 0.1741, 0.6289], ["O", "2a", 0.1125, 0.9834, 0.8752], ["O", "2a", 0.1137, 0.6679, 0.8887], ["O", "2a", 0.1262, 0.8275, 0.6076], ["O", "2a", 0.1573, 0.3816, 0.4785], ["O", "2a", 0.1986, 0.8036, 0.3644], ["O", "2a", 0.2458, 0.1332, 0.2476], ["O", "2a", 0.2611, 0.487, 0.2625], ["O", "2a", 0.2961, 0.8303, 0.123], ["O", "2a", 0.3078, 0.3085, 0.9732], ["O", "2a", 0.3762, -0.0021, 0.5824], ["O", "2a", 0.3951, 0.8257, 0.8976], ["O", "2a", 0.4027, 0.6826, 0.6167], ["O", "2a", 0.4314, 0.4789, 0.8468], ["O", "2a", 0.446, 0.1671, 0.8469], ["O", "2a", 0.4799, 0.8259, 0.4312]], "relaxed_in": "r²SCAN", "before_relaxation": {"source": "a guess, made by putting other elements into another crystal's structure, and relaxing or resizing it with learned potentials", "space_group": "P2_1", "cell": {"a": 9.649, "b": 8.044, "c": 9.77, "beta": 118.16}, "sites": [["Zn", "2a", 0.0669, 0, 0.2238], ["Zn", "2a", 0.0931, 0.58, 0.3054], ["Zn", "2a", 0.2123, 0.3243, 0.1032], ["Zn", "2a", 0.2426, 0.6374, 0.7655], ["Zn", "2a", 0.2551, 0.0203, 0.7602], ["Zn", "2a", 0.3006, 0.2865, 0.4162], ["Zn", "2a", 0.4206, 0.6291, 0.2615], ["Zn", "2a", 0.4306, 0.0218, 0.2579], ["P", "2a", 0.0328, 0.3396, 0.5358], ["P", "2a", 0.1332, 0.8332, 0.9779], ["P", "2a", 0.3656, 0.8341, 0.5035], ["P", "2a", 0.4508, 0.3238, 0.9473], ["O", "2a", 0.0113, 0.8443, 0.0398], ["O", "2a", 0.0487, 0.4822, 0.6487], ["O", "2a", 0.0685, 0.1749, 0.6266], ["O", "2a", 0.1115, 0.9853, 0.8727], ["O", "2a", 0.1128, 0.6705, 0.8879], ["O", "2a", 0.1307, 0.83, 0.6086], ["O", "2a", 0.1533, 0.3805, 0.4773], ["O", "2a", 0.2012, 0.8053, 0.3653], ["O", "2a", 0.2437, 0.1361, 0.2448], ["O", "2a", 0.2627, 0.4873, 0.2677], ["O", "2a", 0.2953, 0.832, 0.1217], ["O", "2a", 0.311, 0.3132, 0.9773], ["O", "2a", 0.3773, 0.0062, 0.5762], ["O", "2a", 0.3935, 0.8272, 0.8998], ["O", "2a", 0.4113, 0.6916, 0.6189], ["O", "2a", 0.4312, 0.4825, 0.8473], ["O", "2a", 0.4433, 0.1704, 0.8454], ["O", "2a", 0.4818, 0.8309, 0.4275]]}}, "values": {"formation_energy_eV_per_atom": -2.059, "energy_above_hull_meV_per_atom": 8, "cohesive_energy_eV_per_atom": 4.61, "band_gap_eV": 3.39, "gap_is_direct": true, "least_direct_gap_eV": 3.39, "density_g_per_cm3": 4.68, "volume_Å3_per_atom": 11.07, "magnetic_order": "none", "dimensions_of_bonding": 3, "is_polar": true, "nearest_neighbours_Å": {"P–O": 1.51, "Zn–O": 1.87}, "neighbours": {"Zn1 and Zn8": "5 O at 1.96 to 2.17 Å", "Zn2 and Zn7": "5 O at 1.92 to 2.24 Å [distorted ZnO₅ trigonal bipyramid]", "Zn3": "4 O at 1.87 to 1.98 Å [ZnO₄ tetrahedron, angles 93 to 123°]", "Zn4": "6 O (5 at 2.03 to 2.16 and 1 at 2.54 Å)", "Zn5": "6 O at 2.01 to 2.44 Å", "Zn6": "5 O (4 at 1.91 to 2.07 and 1 at 2.76 Å) and 1 Zn at 2.75 Å [1 more O at 3.13 Å]", "P1, P2, P3 and P4": "4 O at 1.51 to 1.60 Å", "O1, O2, O3, O4, O5, O6, O8, O11, O14, O16 and O17": "1 P at 1.52 to 1.56 Å and 2 Zn at 1.94 to 2.22 Å", "O7": "1 P at 1.55 Å and 2 Zn at 1.91 and 2.24 Å", "O9 and O10": "4 Zn at 1.92 to 2.07 Å", "O12": "1 P at 1.51 Å and 1 Zn at 1.87 Å (P–O–Zn 152°)", "O13": "1 P at 1.53 Å and 3 Zn (1 at 2.11, 1 at 2.44 and 1 at 2.76 Å)", "O15": "1 P at 1.52 Å and 2 Zn at 1.98 and 2.54 Å", "O18": "1 P at 1.60 Å and 3 Zn (1 at 1.95 and 2 at 2.17 Å)"}, "shortest_distances_of_other_pairs_Å": {"Zn–P": 2.98}, "lowest_mixture_of_other_formulas": [{"formula": "Zn3(PO4)2", "space_group": "C2/c", "share_of_atoms": 0.867, "formation_energy_eV_per_atom": -2.133, "structure_is_from": "the Materials Project"}, {"formula": "ZnO", "space_group": "P6_3mc", "share_of_atoms": 0.133, "formation_energy_eV_per_atom": -1.636, "structure_is_from": "the Materials Project"}], "energy_above_that_mixture_meV_per_atom": 8}, "notes_on_the_results": {"notes": ["Through its 4 to 6 O, each Zn shares edges with 1 to 3 Zn, and corners with 0 to 5 Zn (Zn–O–Zn 103 to 125°) and 2 to 6 P. Through their 4 O, P1 and P2 each share corners with 8 Zn. Through its 4 O, P3 shares corners with 10 Zn. Through its 4 O, P4 shares corners with 7 Zn.", "The relaxed crystal is itself among the listed phases, one built by analogy with a form of Zn₄V₂O₉.", "No moments survive from a start with parallel spins.", "The band gap is direct, at Γ."]}, "run_times": {"relaxation_and_ground_state": ["The learned potential PET-MAD, first guess at the structure, which DFT may not use (60 atoms): 25 s on 4 vCPUs (AMD EPYC).", "r²SCAN single point, 2 runs (60 atoms): 34 s (16 k-points, spin-polarised) and 55 s (64 k-points) on 16 vCPUs (Intel Xeon).", "r²SCAN relaxation (60 atoms, 16 k-points, 6 steps): 39 s on 16 vCPUs (Intel Xeon).", "r²SCAN single point with band energies, 2 runs (60 atoms, 16 k-points): 39 s (bands at 6 k-points) and 89 s (bands at 74 k-points) on 16 vCPUs (Intel Xeon).", "Together these used 70 vCPU-minutes."]}}